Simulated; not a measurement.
{"formula": "La4Ru2In", "space_group": "P1", "property": "Mössbauer parameters", "of": {"nucleus": "99Ru"}, "method": {"name": "r²SCAN", "program": "dft", "known_error": "In our tests its isomer shifts missed 11 measured ones by 0.06 mm/s on average, of a range of 1.9."}, "notes": ["The parameters are for atoms at rest. Velocities are for the γ ray of 89.4 keV. The coupling is eQVzz, for the excited level's tabulated quadrupole moment Q of +231 mb (Stone, IAEA, INDC(NDS)-0833, 2021). A site's number counts its element's sites in the structure's order.", "The isomer shift is against Ru metal, from the density at the nucleus by a straight line that is fitted to the measured shifts of 11 sites. Four of those are complex ions, which we calculated in salts of our own choice. We haven't compared this nucleus's calculated couplings with measured ones.", "Spin–orbit coupling is left out, which can move the gradients at and beside In. In our tests it moved some heavy elements' by next to nothing, and Bi's in Bi₂Se₃ by over half."], "caution": "The crystal's structure or ground state is in some doubt; see the notes after the results.", "structure": {"cell": {"a": 7.146, "b": 7.348, "c": 8.761, "alpha": 107.25, "beta": 99.24, "gamma": 105.23}, "sites": [["La", "1a", 0, 0, 0], ["La", "1a", 0.0295, 0.8983, 0.4238], ["La", "1a", 0.2124, 0.6136, 0.7736], ["La", "1a", 0.3984, 0.543, 0.1901], ["La", "1a", 0.5752, 0.3897, 0.5607], ["La", "1a", 0.5499, 0.0412, 0.1235], ["La", "1a", 0.6251, 0.9274, 0.617], ["La", "1a", 0.8377, 0.4587, 0.0041], ["Ru", "1a", 0.22, 0.8471, 0.1502], ["Ru", "1a", 0.5688, 0.6181, 0.8518], ["Ru", "1a", 0.7068, 0.5329, 0.3346], ["Ru", "1a", 0.9241, 0.1845, 0.6525], ["In", "1a", 0.0018, 0.3523, 0.3772], ["In", "1a", 0.3255, 0.2017, 0.8127]], "relaxed_in": "r²SCAN", "starting_structure": "a calculated one from the Alexandria database"}, "values": {"sites": {"Ru1": {"isomer_shift_mm_per_s": 0.21, "quadrupole_coupling_mm_per_s": -1.15, "Vzz_1e21_V_per_m2": -14.8, "asymmetry": 0.29, "Vzz_axis": "at 77° to its shortest bond (to La)"}, "Ru2": {"isomer_shift_mm_per_s": 0.04, "quadrupole_coupling_mm_per_s": -1.44, "Vzz_1e21_V_per_m2": -18.6, "asymmetry": 0.43, "Vzz_axis": "at 79° to its shortest bond (to La)"}, "Ru3": {"isomer_shift_mm_per_s": -0.07, "quadrupole_coupling_mm_per_s": -0.92, "Vzz_1e21_V_per_m2": -11.8, "asymmetry": 0.06, "Vzz_axis": "at 70° to its shortest bond (to La)"}, "Ru4": {"isomer_shift_mm_per_s": -0.29, "quadrupole_coupling_mm_per_s": -1.37, "Vzz_1e21_V_per_m2": -17.7, "asymmetry": 0.38, "Vzz_axis": "at 89° to its shortest bond (to La)"}}, "mean_isomer_shift_mm_per_s": -0.03}, "ground_state": {"method": "r²SCAN", "program": "dft", "energy_above_hull_meV_per_atom": 69, "magnetic_order": "none"}, "notes_on_the_results": {"notes": ["By Löwdin's projections, Ru1's d orbitals hold 7.52 electrons, and dxy + dx²−y² − (dxz + dyz)/2 − dz² is −0.08, with z along the axis of Vzz; Ru2's d orbitals hold 7.52 electrons, and dxy + dx²−y² − (dxz + dyz)/2 − dz² is +0.01, with z along the axis of Vzz; Ru4's d orbitals hold 7.52 electrons, and dxy + dx²−y² − (dxz + dyz)/2 − dz² is −0.06, with z along the axis of Vzz. These counts move charge from anions to cations, so they compare only between sites with like neighbours, and to about 0.03 electron. A positive imbalance makes Vzz more positive, but uneven p orbitals, which aren't counted, often outweigh it.", "The remaining notes are on the crystal's structure and ground state.", "The crystal's relaxation moved far from the starting structure."]}, "run_times": {"this_property": ["r²SCAN single point with electric field gradients, 2 runs (14 atoms): 92 s (245 k-points) and 1.7 min (480 k-points) on 16 vCPUs.", "r²SCAN single point (14 atoms, 245 k-points): 78 s on 16 vCPUs (AMD EPYC).", "Together these used 73 vCPU-minutes."]}}